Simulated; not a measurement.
{"formula": "BiMgNi2O6", "space_group": "R3", "property": "band gap", "method": {"name": "HSE06, without phonons or spin–orbit coupling", "program": "dft", "known_error": "In our tests HSE06 and r²SCAN disagreed on which magnets are half-metals, as on Co₂MnSi and Co₂FeSi, and we have no test of one spin's gap against measurement."}, "notes": ["HSE06 exaggerates a metal's splitting of the spins, and can make a half-metal of one that really has no such gap, or no moments.", "The calculation keeps the crystal's symmetry, so it could miss a gap that needs orbitals or charges to order, or atoms to pair.", "The remaining notes are on the crystal's structure and ground state.", "r²SCAN+U can choose the wrong magnetic order, or give one to a crystal that really has none."], "caution": "The crystal's structure or ground state is in some doubt; see the notes after the results.", "values": {"band_gap_eV": 0.0, "gap_of_one_spin_eV": 2.78, "sizes_of_the_largest_moments_within_atomic_spheres_μB": {"Ni": 1.48}}, "structure": {"cell": {"a": 5.181, "c": 13.877}, "sites": [["Bi", "3a", 0, 0, 0], ["Mg", "3a", 0, 0, 0.4981], ["Ni", "3a", 0, 0, 0.2035], ["Ni", "3a", 0, 0, 0.7044], ["O", "9b", 0.0428, 0.6879, 0.7743], ["O", "9b", 0.0483, 0.3585, 0.2738]], "relaxed_in": "r²SCAN+U (U = 2.4 eV on Ni)", "starting_structure": "a calculated one from the Alexandria database"}, "ground_state": {"method": "r²SCAN+U", "program": "dft", "energy_above_hull_meV_per_atom": 31, "band_gap_eV": 0.0, "band_gap_with_spin_orbit_eV": 0.0, "magnetic_order": "ferromagnetic"}, "notes_on_the_results": {"notes": ["It is a half-metal in HSE06: the minority spin has a gap of 2.78 eV, with the Fermi level about 1.4 eV above the gap's lower edge.", "In r²SCAN+U it is a half-metal too.", "The remaining notes are on the crystal's structure and ground state.", "The gap depends on the magnetic order: on the k-points of the final runs in r²SCAN+U, an order with opposed spins at +6.6 meV per Ni has a gap of about 0.4 eV, where the given order has none.", "The Ni ions lie on a symmetry axis and, by a rough count from the net moment, may have their d level partly filled, and no run started from a Jahn–Teller distortion that alternates from ion to ion. So r²SCAN+U could have missed a gap that needs such a distortion, or an order of the orbitals or charges.", "The crystal comes out as a metal with its U, which suits insulators: a U favours moments, and an order of charges or orbitals that would open a gap can be missed."]}, "run_times": {"this_property": ["HSE06 single point with band energies, 2 runs (10 atoms, 196 k-points, bands at 6 k-points, spin-polarised): 91 to 97 s each on 16 vCPUs (AMD EPYC).", "PBEsol+U single point, 2 runs (10 atoms, 3×3×3 k-mesh, spin-polarised): 6 to 7 s each on 4 vCPUs (AMD EPYC).", "PBEsol+U search for the lowest filling of the orbitals (10 atoms, 3×3×3 k-mesh, spin-polarised, light settings): 8 s on 4 vCPUs (AMD EPYC).", "Together these used 52 vCPU-minutes."]}}